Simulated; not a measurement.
{"formula": "IrGe4", "space_group": "P3_121", "property": "pair of antisites", "of": {"defect": "Ge and Ir on each other's sites", "charge": 0}, "method": {"name": "r²SCAN supercell, relaxed in a fixed cell", "program": "dft", "known_error": "It wasn't checked against measurement; in seven tests a larger cell changed it by up to 0.34 eV, and may change it by more where the two atoms aren't neighbours or leave their sites."}, "notes": ["Two nearby atoms of unlike elements, from among Ge and Ir, were exchanged in a supercell of 60 atoms that repeats every 10.0 Å, and all atoms were relaxed in the fixed cell.", "An element's sites are numbered in the order in which the structure lists them.", "The values leave out spin–orbit coupling."], "values": {"energy_to_exchange_two_nearby_atoms_eV": 2.44}, "structure": {"cell": {"a": 6.233, "c": 7.805}, "sites": [["Ir", "3a", 0.3172, 0, "1/3"], ["Ge", "3b", 0.0742, 0, "5/6"], ["Ge", "3b", 0.6156, 0, "5/6"], ["Ge", "6c", 0.2194, 0.4811, 0.9501]], "relaxed_in": "r²SCAN", "starting_structure": "a calculated one from the Materials Project"}, "ground_state": {"method": "r²SCAN", "program": "dft", "energy_above_hull_meV_per_atom": 38, "magnetic_order": "none"}, "notes_on_the_results": {"notes": ["The cheapest pair is Ge1–Ir (2.59 Å), whose exchange takes 2.44 eV.", "The mean distance to the atoms that were nearest to each site goes from 2.74 to 2.78 Å with Ir on Ge1's site (8 Ge and 1 Ir, which end at 2.45 to 3.28 Å) and from 2.56 to 2.71 Å with Ge on Ir's site (1 Ir and 7 Ge, which end at 2.45 to 3.17 Å). The only distance that shortens by 0.4 Å or more, to under 3.6 Å, is Ge–Ir, from 3.41 to 2.79 Å. One Ir atom moves by 0.8 Å.", "A learned potential (PET-OMat) gave DFT its first guesses, and found no other low minimum by pushing the atoms around this pair, leaving aside any in which it goes back. Also relaxed: Ge2–Ir (2.57 Å), 0.81 eV higher; Ge3–Ir (2.53 Å), 1.16 eV higher. That comparison is only on the relaxation's coarser k-points."]}, "run_times": {"this_property": ["The learned potential PET-OMat, relaxations of a supercell with an antisite pair (60 atoms, 3 defect positions): 49 s on 16 vCPUs (AMD EPYC).", "r²SCAN relaxation in a fixed cell, 4 runs (60 atoms, 18 k-points): from 74 s (5 steps) to 3.4 min (11 steps) on 16 vCPUs (AMD EPYC), summing to 9.6 min.", "r²SCAN single point, 8 runs: from 79 s (15 atoms, 576 k-points) to 5.2 min (60 atoms, 144 k-points) on 16 vCPUs (AMD EPYC), summing to 18 min.", "r²SCAN single point (15 atoms, 72 k-points): 29 s on 4 vCPUs (AMD EPYC).", "Together these used 7.7 vCPU-hours.", "Its runs, timed or not, include those on the perfect crystal."]}}